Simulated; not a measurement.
{"material": "amorphous Co₈₂Zr₇B₆P₅", "nominal_atomic_percent": {"B": 6.0, "Co": 82.0, "P": 5.0, "Zr": 7.0}, "how_its_cells_were_made": "The learned potential PET-OMat-S 1.0 cooled 4 melts of about 100 atoms (starting temperature 2600 to 2800 K) at 72 to 77 K/ps, with its pressure corrected to DFT's, to 45% of their starting temperature, and then to 300 K in a few ps. VASP, in r²SCAN at one k-point, with collinear spin from a ferromagnetic start, then relaxed each glass's atoms and volume at 0 K. So fast a quench leaves more disorder than a real glass has, and the composition may really crystallise or unmix.", "cell": "Number 1 of 4. One cell's values scatter about the glass's.", "atoms_in_the_cell": {"B": 6, "Co": 81, "P": 5, "Zr": 7}, "structure": {"method": "A learned potential's quench, relaxed in r²SCAN by VASP.", "cubic_cell_side_angstrom": 10.391, "positions_angstrom": {"B": [[6.3, 1.78, 3.4], [1.57, 7.22, 9.65], [3.66, 4.78, 5.8], [6.5, 8.77, 0.78], [4.73, 8.97, 8.56], [0.68, 2.78, 4.26]], "Co": [[5.48, 7.56, 7.28], [0.53, 8.18, 0.75], [6.85, 1.96, 5.45], [5.03, 7.1, 1.08], [7.06, 3.2, 7.6], [6.12, 1.65, 9.51], [8.38, 8.3, 10.25], [4.93, 9.67, 10.37], [8.14, 5.49, 3.16], [9.02, 10.0, 7.99], [9.92, 6.23, 6.85], [7.56, 6.01, 0.47], [1.05, 10.31, 1.72], [0.63, 3.1, 8.21], [4.9, 9.08, 2.3], [6.64, 9.63, 8.54], [3.68, 7.39, 9.31], [8.01, 9.95, 5.85], [3.24, 0.53, 1.55], [5.43, 1.12, 1.44], [7.51, 0.11, 0.23], [3.87, 5.59, 7.77], [1.82, 5.93, 5.58], [7.05, 10.26, 2.47], [6.18, 7.53, 9.5], [8.26, 4.42, 5.72], [9.96, 8.39, 6.05], [9.96, 10.17, 10.18], [6.95, 3.96, 9.98], [1.92, 8.29, 5.29], [4.73, 4.86, 4.13], [8.7, 8.71, 4.05], [2.67, 3.21, 1.44], [10.31, 8.03, 8.68], [2.71, 9.49, 3.33], [2.56, 1.57, 3.56], [4.9, 3.34, 0.59], [5.79, 4.65, 6.2], [3.78, 1.61, 10.0], [9.2, 9.44, 1.91], [1.13, 9.96, 6.88], [5.38, 6.89, 3.42], [1.82, 7.4, 7.5], [4.38, 8.7, 4.78], [0.68, 2.53, 2.27], [4.82, 3.43, 8.39], [4.55, 0.56, 8.04], [10.11, 6.09, 0.09], [0.29, 4.22, 5.69], [0.66, 8.05, 3.24], [8.98, 4.06, 1.35], [4.58, 2.85, 2.9], [3.02, 0.15, 5.58], [5.63, 10.1, 6.15], [4.11, 6.68, 5.64], [0.57, 3.94, 0.15], [6.75, 3.73, 3.96], [9.8, 6.37, 4.54], [9.08, 4.37, 8.08], [7.26, 7.73, 2.25], [7.17, 2.61, 1.69], [2.46, 5.7, 0.2], [4.94, 5.38, 9.94], [1.59, 2.03, 5.85], [2.73, 3.68, 9.42], [2.57, 1.63, 7.93], [1.34, 1.69, 10.37], [9.26, 1.36, 1.66], [2.82, 8.05, 1.32], [9.2, 3.31, 3.7], [4.87, 0.52, 3.85], [2.51, 3.86, 4.23], [2.95, 6.99, 3.51], [2.38, 3.93, 6.99], [1.13, 5.41, 8.53], [6.14, 4.95, 1.98], [6.69, 5.55, 8.18], [3.52, 8.81, 7.03], [8.3, 1.17, 3.83], [7.94, 7.93, 7.62], [3.76, 5.23, 2.04]], "P": [[8.67, 6.39, 8.86], [6.45, 9.01, 4.15], [0.43, 0.91, 8.43], [7.1, 1.03, 7.47], [9.35, 7.07, 2.03]], "Zr": [[9.36, 2.01, 6.37], [0.9, 5.26, 2.63], [0.32, 0.15, 4.24], [2.29, 9.65, 9.46], [7.25, 6.83, 5.45], [8.81, 2.16, 9.59], [4.37, 2.37, 5.81]]}}, "density": {"method": "The volume that VASP's r²SCAN gave after the learned potential's quench.", "known_error": "Against 31 measured amorphous metals it was 3% high on average, and its root-mean-square error in a change was 9%.", "g_per_cm3": 8.33}}